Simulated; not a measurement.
{"film": "amorphous ZrSiO₄", "guest": "Pb", "method": "Plane-wave PAW DFT in our DFT code, at Γ, in fixed periodic cells with one added atom of the guest. Many starts were proposed by a learned potential, and r²SCAN found every structure here, with a cutoff of 330 eV, coarse grids and a held total spin. Energies are single points at those structures, with a free spin and the program's search for lower electronic states, in r²SCAN, r²SCAN+rVV10 and PBEsol at 570 eV, and in HSE06 and DD-PBE0 at 510 eV. (The cutoffs are smooth, and the program's warnings quote their upper ends, 10% higher.) Another method may prefer another site, spin or path than r²SCAN's. DD-PBE0 is PBE0 with 1/ε∞ of exact exchange, here 0.3. A full shell with a wide gap was tested for a magnetic state only in r²SCAN. There is no spin–orbit coupling, and no thermal or zero-point term. A cell's highest filled and lowest empty Kohn–Sham levels are given where they lie at the guest, shifted for its images, which can put them outside the gap.", "cells": "The film is modelled by 6 periodic cells, with no surface, which were chosen from 8 for a low energy, a wide gap and few dangling bonds. First the learned potential PET-MAD-S 1.6 quenched them from the melt at a median rate of about 70 K/ps, with springs to keep hot anions from pairing. r²SCAN, in an earlier build of our DFT code, then aged each by keeping whichever of over 100 local disturbances lowered it, and r²SCAN+rVV10 relaxed it to zero stress. This record uses 2 of them.", "check_against_measurements": "We found no measured energy of solution or charge level to check these against. Ten ions' bonds in silica, two silicate glasses and As₂Se₃ were a mean of 3.7% from those in X-ray absorption, and mostly too long, which missed our mark of 3%. The measured ions have compensating charges nearby, which these lack, and six are in a glass of another composition.", "known_errors": "Cells scatter by a median 0.14 eV, and in 10 trials another seed's first search moved the stablest energy by a mean of 0.15 eV (each about 6% of a typical one), and at worst by 0.65 eV. In cells four times as large, 9 energies at charge +1 moved by a mean of 0.02 eV (about 1%), 16 at +2 by 0.10 eV (2%), and 10 at higher charges by 0.25 eV (5%), and at worst by 0.53 eV. About a tenth of charged sites have a potential that is centred away from the guest, and can be further off. VASP's r²SCAN, at the same structures, differed from 21 energies of solution by a mean of 0.04 eV (1.5%). A search twice as hard found a site over 0.1 eV lower for 16 of 81 charges, and ended that much higher for 3. Real films have rarer and deeper sites, and other defects, than a few small cells do, and their density may differ.", "film_alone": {"atoms_in_a_cell": {"O": 72, "Si": 18, "Zr": 18}, "density_g_per_cm3": 3.84, "r²SCAN_permittivity_at_Γ_as_a_median_of_three_cells": {"static": 10.43, "optical": 3.29}, "gap_at_Γ_eV": {"r²SCAN": 4.34, "r²SCAN+rVV10": 4.32, "PBEsol": 3.81, "HSE06": 5.51, "DD-PBE0": 6.78}}, "definitions": "An energy of solution is that of moving one atom from its own crystal (fcc Pb, relaxed in each semilocal method on a dense mesh), or from the vacuum, to the lowest site found in a cell. Any electrons go to or from the middle of that method's gap. A real contact sets another Fermi level, and each eV higher adds the charge × 1 eV, so a negative energy needn't mean that the metal dissolves. A charge is the whole cell's, and needn't be the guest's oxidation state. Its images are corrected by Kumagai and Oba's scheme. Charges from 0 to +4 were tried. A learned potential relaxed over 100 starts in a cell, in its voids and its bonds, and at each charge r²SCAN relaxed the lowest few and some others. In cell 1 r²SCAN also started from low sites found there for Bi, Ir and Cd. In cell 2 r²SCAN also started from low sites found there for Ca, Cd and Ag. The guest replaces no atom, so a slow reaction with the film could end lower. A charge has values only if r²SCAN leaves no loose electron, hole or spin in the film in at least half of the cells, though the film's own bonds may take up or give a pair of electrons. A level under 0 or over the gap lies in a band. Two of the film's atoms count as bonded up to 0.33 Å over their covalent radii's sum, unless both are Si, Ge, B or P and they share two or more N, O or C neighbours. A bond is listed as broken or made only if their distance also changes by over 0.5 Å, and a metal's contacts with metals, Si or Ge aren't listed.", "stablest_charge_at_mid-gap": {"r²SCAN": "+2", "r²SCAN+rVV10": "+2", "PBEsol": "+2", "HSE06": "+2", "DD-PBE0": "+2"}, "its_mean_energy_of_solution_eV": {"from_its_crystal": {"r²SCAN": -0.96, "r²SCAN+rVV10": -1.17, "PBEsol": -0.68}, "from_the_free_atom": {"r²SCAN": -3.77, "r²SCAN+rVV10": -4.27, "PBEsol": -4.02, "HSE06": -3.75, "DD-PBE0": -3.86}}, "references'_moments_μB": {"the_free_atom": 2.0}, "mean_charge_levels_over_the_valence_edge_eV": {"r²SCAN": {"+4/+2": 0.14, "+2/+1": 3.56, "+1/0": 3.65}, "r²SCAN+rVV10": {"+4/+2": 0.13, "+2/+1": 3.53, "+1/0": 3.64}, "PBEsol": {"+4/+2": -0.01, "+2/0": 3.16}, "HSE06": {"+4/+2": 0.97, "+2/0": 4.35}, "DD-PBE0": {"+4/+2": 1.66, "+2/0": 5.05}}, "methods_agree_on": {"the_stablest_charge": true, "the_sign_from_its_crystal": true, "the_sign_from_the_free_atom": true}, "by_charge": {"0": {"mean_from_its_crystal_eV": {"r²SCAN": 1.9, "r²SCAN+rVV10": 1.67, "PBEsol": 1.83}, "mean_from_the_free_atom_eV": {"r²SCAN": -0.91, "r²SCAN+rVV10": -1.43, "PBEsol": -1.51, "HSE06": -0.55, "DD-PBE0": -0.54}, "r²SCAN_lowest_sites": {"cell 1": {"from_its_crystal_eV": 1.92, "film's_bonds_changed": {"made": {"Zr–O": 1}}, "neighbours_Å": "O 2.35, O 2.47", "guest's_Bader_charge_e": 0.59, "cell's_moment_μB": 0, "atoms_within_3.6_Å_of_the_guest_xyz": "O -1.26 0.83 1.80; O 1.22 -0.15 2.14; O -1.53 -2.05 -1.03; O 2.68 -0.10 -1.11; O -1.34 1.21 -2.45; O 0.93 -1.53 -2.58; Zr -0.53 2.70 1.62; O -0.89 -1.75 2.55; Zr -1.56 -2.77 0.86; Si 2.05 -0.38 -2.62; O 1.30 1.04 -2.94; Zr 1.16 -2.16 2.46; Si 2.43 0.83 2.41; O -3.32 0.98 -0.82; Zr -1.99 2.73 -1.19"}, "cell 2": {"from_its_crystal_eV": 1.88, "film's_bonds_changed": {"broken": {"Zr–O": 1}, "made": {"Si–O": 1, "Zr–O": 1}}, "neighbours_Å": "O 2.49, O 2.51, Zr 3.05", "guest's_Bader_charge_e": 0.46, "cell's_moment_μB": 0, "highest_filled_level": {"over_the_film's_valence_edge_eV": 2.78, "share_on_the_guest": 0.42}, "atoms_within_3.6_Å_of_the_guest_xyz": "O -0.87 1.71 -1.59; O 1.86 -0.72 -1.51; O 0.81 -1.13 2.35; Zr -1.90 0.12 -2.32; Zr 1.12 0.85 2.71; O 0.39 2.67 1.85; O -2.73 0.98 1.59; O 2.83 1.02 1.72; O -0.38 -0.98 -3.40"}}}, "+1": {"mean_from_its_crystal_eV": {"r²SCAN": 0.42, "r²SCAN+rVV10": 0.2, "PBEsol": 0.65}, "mean_from_the_free_atom_eV": {"r²SCAN": -2.39, "r²SCAN+rVV10": -2.9, "PBEsol": -2.7, "HSE06": -2.11, "DD-PBE0": -2.15}, "r²SCAN_lowest_sites": {"cell 1": {"from_its_crystal_eV": 0.53, "charge_correction_in_that_eV": 0.13, "film's_bonds_changed": {"broken": {"Zr–O": 2}, "made": {"Zr–O": 3}}, "neighbours_Å": "O 2.42, O 2.49", "guest's_Bader_charge_e": 0.92, "cell's_moment_μB": 1.0, "guest's_Hirshfeld_moment_μB": 0.55, "highest_filled_level": {"over_the_film's_valence_edge_eV": 3.23, "share_on_the_guest": 0.51}, "atoms_within_3.6_Å_of_the_guest_xyz": "O 0.83 -1.94 -1.20; O 1.52 -0.63 1.87; O -1.96 1.39 1.29; O -0.12 -0.10 -2.74; O -3.00 0.07 -0.87; Si 0.58 -0.43 3.20; O -0.20 1.02 3.14; Si 2.94 1.40 -1.06; O 3.43 0.30 0.02; O 2.27 1.09 -2.47; O 2.39 2.60 -0.05; Si 1.47 -3.19 -0.40; Si 0.91 0.94 -3.35"}, "cell 2": {"from_its_crystal_eV": 0.32, "charge_correction_in_that_eV": 0.18, "film's_bonds_changed": "none", "neighbours_Å": "O 2.26, O 2.66", "guest's_Bader_charge_e": 1.16, "cell's_moment_μB": 1.0, "guest's_Hirshfeld_moment_μB": 0.33, "atoms_within_3.6_Å_of_the_guest_xyz": "O -0.73 1.98 0.83; O 0.89 1.19 -2.20; O 2.25 1.72 0.27; O -2.52 -0.11 1.39; O -1.51 0.18 -2.51; Zr 0.80 2.22 2.17; O -0.41 0.59 3.12; O 1.85 -2.77 0.15; O 1.22 -1.73 2.62; Si -0.38 1.14 -3.17"}}}, "+2": {"mean_from_its_crystal_eV": {"r²SCAN": -0.96, "r²SCAN+rVV10": -1.17, "PBEsol": -0.68}, "mean_from_the_free_atom_eV": {"r²SCAN": -3.77, "r²SCAN+rVV10": -4.27, "PBEsol": -4.02, "HSE06": -3.75, "DD-PBE0": -3.86}, "r²SCAN_lowest_sites": {"cell 1": {"from_its_crystal_eV": -0.88, "charge_correction_in_that_eV": 0.53, "film's_bonds_changed": {"broken": {"Zr–O": 5}, "made": {"Zr–O": 4}}, "neighbours_Å": "O 2.33, O 2.47, O 2.57, O 2.58", "guest's_Bader_charge_e": 1.49, "cell's_moment_μB": 0, "atoms_within_3.6_Å_of_the_guest_xyz": "O 0.82 -2.03 -0.80; O -2.32 0.08 -0.84; O -1.64 1.40 1.39; O 0.26 -0.24 -2.56; O 2.42 0.37 -1.34; Si 1.58 0.65 -2.72; O -1.74 -2.53 1.10; O 2.15 -0.49 2.53; O 0.16 1.14 3.25; O 2.26 2.62 0.00; Zr -2.85 2.09 -0.18; Zr 0.09 -2.31 -2.75"}, "cell 2": {"from_its_crystal_eV": -1.04, "charge_correction_in_that_eV": 0.65, "film's_bonds_changed": "none", "neighbours_Å": "O 2.25, O 2.48, O 2.52", "guest's_Bader_charge_e": 1.48, "cell's_moment_μB": 0, "atoms_within_3.6_Å_of_the_guest_xyz": "O -0.50 1.88 1.14; O 1.04 1.16 -1.93; O -1.29 0.12 -2.16; O -2.33 -0.15 1.64; O 2.28 1.60 0.62; Si -0.22 1.12 -2.92; O -0.15 0.59 3.39; O 2.01 -2.82 0.41; Zr 0.99 2.24 2.50"}}}, "+4": {"mean_from_its_crystal_eV": {"r²SCAN": 3.1, "r²SCAN+rVV10": 2.88, "PBEsol": 3.15}, "mean_from_the_free_atom_eV": {"r²SCAN": 0.29, "r²SCAN+rVV10": -0.22, "PBEsol": -0.19, "HSE06": -0.19, "DD-PBE0": -0.39}, "r²SCAN_lowest_sites": {"cell 1": {"from_its_crystal_eV": 2.97, "charge_correction_in_that_eV": 1.79, "film's_bonds_changed": {"broken": {"Zr–O": 12}, "made": {"Zr–O": 12, "Si–O": 1}}, "neighbours_Å": "O 2.05, O 2.06, O 2.18, O 2.28, O 2.29, O 2.43", "guest's_Bader_charge_e": 2.18, "cell's_moment_μB": 0, "lowest_empty_level": {"over_the_film's_valence_edge_eV": 1.41, "share_on_the_guest": 0.31}, "atoms_within_3.6_Å_of_the_guest_xyz": "O 0.75 -1.05 -1.59; O -0.26 1.83 -0.91; O 1.59 0.07 1.49; O 0.10 -1.80 1.40; O -1.89 -1.28 0.20; O -1.50 1.20 1.49; Si 1.00 -1.02 2.64; Si -1.41 -2.48 1.30; Si 0.19 -2.31 -2.43; O 3.05 1.26 -1.00; Si -1.06 1.17 3.06; O 1.92 2.84 0.51; Zr -2.19 2.70 0.08; O -0.28 -0.26 3.46; Zr 1.61 2.76 -1.61"}, "cell 2": {"from_its_crystal_eV": 3.23, "charge_correction_in_that_eV": 1.99, "film's_bonds_changed": {"made": {"O–O": 1}}, "neighbours_Å": "O 2.29, O 2.47, O 2.54", "guest's_Bader_charge_e": 1.51, "cell's_moment_μB": 0, "atoms_within_3.6_Å_of_the_guest_xyz": "O -0.46 1.94 1.12; O 1.00 1.21 -1.91; O -1.34 0.19 -2.16; O -2.32 -0.12 1.59; O 2.26 1.61 0.67; Si -0.26 1.19 -2.90; O 1.99 -2.76 0.44; O -0.18 0.67 3.38; Zr 0.98 2.31 2.53"}}}}, "charges_with_no_value": {"+3": "In r²SCAN a hole lies in the film, or in a new bond between its anions, in most or all of the cells."}, "notes_on_the_results": {"doubts": ["At charge +4 in cell 2, in r²SCAN, r²SCAN+rVV10, PBEsol, HSE06 and DD-PBE0, a hole lies in the film, or in a new bond between its anions."]}, "run_times": ["the guest's starting places, by geometry alone, 2 runs: 7 to 8 s each on 4 vCPUs (AMD EPYC 9755).", "relaxations with a learned potential, and not DFT, 20 runs (109 atoms): 3 to 21 s each on one shared H100.", "relaxations at each charge, in r²SCAN at the searches' cutoff, in our DFT code, 2 runs (109 atoms): 114 to 133 s each on one H100.", "relaxations at each charge, in r²SCAN at the searches' cutoff, in our DFT code, 9 runs (109 atoms): 165 to 1,266 s each on 4 vCPUs (AMD EPYC 9755).", "relaxations of the film with the guest taken out, in r²SCAN at the searches' cutoff, in our DFT code, 4 runs (108 atoms): 200 to 624 s each on 4 vCPUs (AMD EPYC 9755).", "single points in r²SCAN, then r²SCAN+rVV10, then PBEsol, with the search for lower states, in our DFT code, 10 runs (108 to 109 atoms): 109 to 709 s each on 8 vCPUs (AMD EPYC, AMD EPYC 9755).", "single points in HSE06, then DD-PBE0, with the search for lower states, in our DFT code, 2 runs (108 atoms): 16 to 18 s each on one H200.", "single points in r²SCAN, with the search for lower states, in our DFT code, 3 runs (108 atoms): 120 to 157 s each on 8 vCPUs (AMD EPYC 9755).", "single points in HSE06, then DD-PBE0, with the search for lower states, in our DFT code, 8 runs (109 atoms): 17 to 45 s each on one H100.", "the free atom in r²SCAN, in our DFT code (1 atoms): 520 s on 8 vCPUs (AMD EPYC).", "the free atom in r²SCAN+rVV10, in our DFT code (1 atoms): 533 s on 8 vCPUs (AMD EPYC).", "the free atom in PBEsol, in our DFT code (1 atoms): 472 s on 8 vCPUs (AMD EPYC).", "the free atom in HSE06, in our DFT code (1 atoms): 110 s on 8 vCPUs (AMD EPYC).", "the free atom in DD-PBE0, in our DFT code (1 atoms): 103 s on 8 vCPUs (AMD EPYC).", "the guest's own crystal, relaxed in r²SCAN, in our DFT code (1 atoms): 16 s on 8 vCPUs (AMD EPYC).", "the guest's own crystal, relaxed in r²SCAN+rVV10, in our DFT code (1 atoms): 16 s on 8 vCPUs (AMD EPYC).", "the guest's own crystal, relaxed in PBEsol, in our DFT code (1 atoms): 12 s on 8 vCPUs (AMD EPYC)."]}